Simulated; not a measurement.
{"property": "how strain changes a hop's barrier", "host": "polar Hf0.5Zr0.5O2 with its cations ordered", "formula": "HfZrO4", "defect": "an interstitial Ge", "symbol": "Ge_i", "method": "Plane-wave PAW DFT, in a supercell of 144 sites with one k-point away from Γ, Gaussian smearing of 0.01 eV and no symmetry, at 0 K and without vibrations, dispersion or spin–orbit coupling. The starts are the lowest form and the highest saddle of the lowest path for long-range travel that a search with elastic bands had found in r²SCAN, without strain and with an older build. r²SCAN relaxed the atoms to 0.005 eV/Å without strain, and to 0.01 at each strain of the series. The saddle, to twice those forces, came from a minimum-mode search that tested its curvature and order once but not its ends, and was mostly followed by relaxations across that mode and our own Newton steps along it. HSE06 and PBEsol each moved the atoms again, without strain. Each method has its own lattice and elastic constants, and its cutoff's middle is 570 eV in r²SCAN, 510 eV in HSE06 and 510 eV in PBEsol. Each relaxed cell was searched for lower electronic states. A strained one starts from the unstrained structure and magnetic order, so another form may come lower under strain. Dipoles come from the stress less the perfect supercell's, averaged over the defect's own symmetry.", "known_error": "This kind missed its check against measurements. The main methods missed five measured migration volumes, all small, by 93% of their mean size on average. Only one was in a host with a gap, germanium, where r²SCAN has the right sign but over twice the size. No saddle's anisotropy was checked. A migration volume can depend on the supercell's size, mostly in oxides and Ge. In r²SCAN a larger supercell changed 13 of 77 migration volumes by over 10% and 0.5 Å³, with a median of 19% among those. Ten of them were among the 32 in oxides, and two among the five in Ge.", "definitions": "Strain and stress are positive in tension. The conventional cell's a lies along x and its b in the plane of x and y, and tensors are listed as xx, yy, zz, yz, xz and xy. The elastic dipole is minus the formation energy's slope in the strain, with the atoms' chemical potentials fixed. The relaxation volume is that energy's slope in the pressure, where 1 Å³ is 6.24 meV/GPa. It's the crystal's change of volume at a fixed number of sites. An atom's listed neighbours are only its nearest, and may leave out bonds that are over about a tenth longer. The barrier is the saddle's energy over the lowest form's, which needn't lie beside it, and leaves out the defect's formation. The migration dipole is the saddle's less the mean over the lowest form's orientations, and a positive migration volume means that pressure raises the barrier. Under biaxial strain the crystal is a film on the named plane with a free face, and under uniaxial stress a bar along the named direction with free sides, both by linear elasticity.", "notes": ["Another path's top lay within 0.15 eV of this saddle, and could come lower under strain.", "This charge needn't be the stable one at a given Fermi level.", "Without strain, one such path runs only along one line, or any equivalent one, and the search found none as low that spreads further."], "host_crystal": {"space_group": "Pc", "a_b_c_Å": {"r²SCAN": [5.265, 5.051, 5.078], "HSE06": [5.256, 5.046, 5.072], "PBEsol": [5.242, 5.034, 5.056]}, "β_in_r²SCAN_degrees": 90.2, "volume_per_atom_Å3": {"r²SCAN": 11.25, "HSE06": 11.21, "PBEsol": 11.12}, "bulk_modulus_GPa": {"r²SCAN": 214, "HSE06": 215, "PBEsol": 215}, "elastic_constants_in_r²SCAN_GPa": {"C11": 374, "C12": 143, "C13": 108, "C15": -1, "C22": 404, "C23": 130, "C25": 3, "C33": 395, "C35": 2, "C44": 92, "C46": -2, "C55": 89, "C66": 130}, "band_gap_eV": {"r²SCAN": 4.47, "HSE06": 5.63, "PBEsol": 3.93}, "gap_under_pressure_meV_per_GPa": {"r²SCAN": 13.0, "HSE06": 10.9, "PBEsol": 14.0}}, "lowest_form": {"charge": 0, "net_spin_μB": 0, "structure_in_r²SCAN": {"point_group_within_0.1_Å": "1", "in_words": "One Ge lies between the sites, with 2 O at 1.86 to 1.92 Å, 1 O at 2.22 Å, 2 Zr at 2.60 to 2.69 Å and 1 Hf at 2.62 Å. The host's other largest moves are O by 0.86 Å, O by 0.48 Å, O by 0.33 Å and O by 0.33 Å.", "nearest_atoms_Å": ["Ge 0.00 0.00 0.00", "O 1.01 -0.90 -1.28", "O -0.88 1.07 -1.33", "O -1.24 1.45 1.14", "Zr 0.04 -2.58 -0.32", "Hf 0.48 0.39 2.55", "Zr -2.67 0.27 -0.16", "O -0.36 -1.47 2.48", "O -1.90 -1.44 4.44"]}, "Bader_charges_and_volumes_in_r²SCAN": "Ge +0.46 e and 13.1 Å³; the perfect host's Hf +2.73 e and 9.8 Å³; the perfect host's O -1.36 e and 12.0 Å³; the perfect host's Zr +2.70 e and 9.9 Å³", "elastic_dipole_eV": {"r²SCAN": [19.5, 18.1, 24.6, 6.3, 2.2, 9.5], "HSE06": [19.4, 18.1, 25.0, 6.8, 2.4, 9.7], "PBEsol": [19.2, 17.3, 23.2, 6.3, 1.9, 8.6]}, "relaxation_volume_Å3": {"r²SCAN": 15.6, "HSE06": 15.5, "PBEsol": 14.9}}, "saddle": {"charge": 0, "net_spin_μB": 0, "structure_in_r²SCAN": {"point_group_within_0.1_Å": "1", "in_words": "One Ge has 1 O at 1.81 Å and 2 Hf at 2.40 to 2.47 Å, and lies 0.56 Å from a site of O, which in the perfect crystal has 3 neighbours at a mean 2.11 Å. One O lies between the sites, with 1 Ge at 1.81 Å, 1 Zr at 2.11 Å, 1 Hf at 2.41 Å and 1 Zr at 2.41 Å. The host's other largest moves are O by 0.60 Å, Hf by 0.53 Å, Hf by 0.46 Å and O by 0.36 Å.", "nearest_atoms_Å": ["O 0.13 0.39 -0.81", "Ge -0.13 -0.39 0.81", "Zr 0.41 -1.45 -1.80", "Hf 0.87 1.78 1.02", "Zr -2.04 1.17 -1.52", "O 1.54 0.00 -2.74", "O -2.48 0.09 0.32", "Hf -2.13 -1.83 0.98"]}, "Bader_charges_and_volumes_in_r²SCAN": "Ge +0.35 e and 14.7 Å³; O -1.28 e and 10.5 Å³", "elastic_dipole_eV": {"r²SCAN": [16.5, 27.7, 31.2, 3.8, 0.0, 17.3], "HSE06": [16.6, 28.0, 31.8, 3.8, -0.1, 17.9], "PBEsol": [15.3, 26.1, 28.7, 3.4, 0.3, 16.6]}, "relaxation_volume_Å3": {"r²SCAN": 18.6, "HSE06": 18.6, "PBEsol": 17.5}}, "hop": {"largest_moves_between_its_ends": "Ge by (-2.4, 1.2, 0.2) Å, O by (-0.1, -0.1, 1.0) Å and O by (0.0, -0.2, -0.9) Å", "barrier_eV": {"r²SCAN": 1.36, "HSE06": 1.43, "PBEsol": 1.38}, "migration_dipole_eV": {"r²SCAN": [-3.0, 9.6, 6.6, 3.8, -2.1, 17.3], "HSE06": [-2.8, 9.8, 6.9, 3.8, -2.5, 17.9], "PBEsol": [-3.8, 8.9, 5.6, 3.4, -1.6, 16.6]}, "migration_volume_Å3": {"r²SCAN": 3.0, "HSE06": 3.0, "PBEsol": 2.6}, "slopes_of_the_barrier": {"meV_per_%_of_biaxial_strain": {"(0 0 1)": {"r²SCAN": -27, "HSE06": -30, "PBEsol": -14}}, "meV_per_%_of_strain_under_uniaxial_stress": {"[1 0 0]": {"r²SCAN": 70, "HSE06": 68, "PBEsol": 78}}}, "classical_rates_with_an_assumed_prefactor_of_1e13_per_s": {"at_400_°C": {"log10_of_hops_per_s": {"r²SCAN": 2.8, "HSE06": 2.3, "PBEsol": 2.6}, "factor_at_1_GPa_of_pressure": {"r²SCAN": 0.72, "HSE06": 0.72, "PBEsol": 0.76}, "range_of_the_methods_in_decades": 0.5}}}, "agreement_of_the_methods": "Each of the defect's volumes and slopes has 3 methods. Of the 5 that aren't close to zero, they agree on every sign, and their range is a median 13% of the largest size.", "series_in_r²SCAN": {"hydrostatic_pressure": {"volume_change_%": [-1.5, 0.0, 1.5], "pressure_GPa": [3.35, 0.0, -3.07], "lowest_form": {"change_in_formation_energy_meV": [314, 0, -311], "mean_distance_from_Ge_to_its_2_nearest_O_Å": [1.889, 1.893, 1.897]}, "saddle": {"change_in_formation_energy_meV": [372, 0, -372], "mean_distance_from_Ge_to_its_1_nearest_O_Å": [1.808, 1.81, 1.813]}, "barrier_eV": [1.421, 1.362, 1.301]}, "biaxial_strain_on_(0 0 1)": {"strain_%": [-2.0, -1.0, 0.0, 1.0, 2.0], "stress_GPa": [-10.07, -4.84, 0.0, 4.34, 8.03], "volume_change_per_unit_strain": 1.4, "lowest_form": {"change_in_formation_energy_meV": [438, 224, 0, -233, -494], "mean_distance_from_Ge_to_its_2_nearest_O_Å": [1.896, 1.894, 1.893, 1.895, 1.908]}, "saddle": {"change_in_formation_energy_meV": [446, 241, 0, -265, -552], "mean_distance_from_Ge_to_its_1_nearest_O_Å": [1.826, 1.817, 1.81, 1.805, 1.802]}, "barrier_eV": [1.37, 1.38, 1.362, 1.33, 1.304]}, "uniaxial_stress_along_[1 0 0]": {"strain_%": [-1.0, 0.0, 1.0], "stress_GPa": [-3.23, 0.0, 3.01], "volume_change_per_unit_strain": 0.53, "lowest_form": {"change_in_formation_energy_meV": [96, 0, -102], "mean_distance_from_Ge_to_its_2_nearest_O_Å": [1.89, 1.893, 1.896]}, "saddle": {"change_in_formation_energy_meV": [24, 0, -32], "mean_distance_from_Ge_to_its_1_nearest_O_Å": [1.813, 1.81, 1.807]}, "barrier_eV": [1.29, 1.362, 1.432]}}, "run_times": ["r²SCAN relaxation and search for lower states of the perfect supercell, in the DFT code (144 atoms): 185 s on 8 vCPUs (AMD EPYC).", "r²SCAN relaxation and search for lower states, in the DFT code (145 atoms): 1,544 s on 8 vCPUs (Intel Xeon).", "r²SCAN relaxations and searches for lower states under strain of the perfect supercell, in the DFT code, 3 runs (144 atoms): 378 to 863 s each on 8 vCPUs (AMD EPYC).", "r²SCAN relaxations and searches for lower states under strain, in the DFT code (145 atoms): 3,160 s on 8 vCPUs (AMD EPYC).", "r²SCAN saddle search and search for lower states, in the DFT code (145 atoms): 1,741 s on 8 vCPUs (Intel Xeon).", "r²SCAN saddle searches and searches for lower states under strain, in the DFT code (145 atoms): 7,334 s on 8 vCPUs (Intel Xeon).", "HSE06 relaxation and search for lower states of the perfect supercell, in the DFT code (144 atoms): 38 s on one H100.", "HSE06 relaxation and search for lower states, in the DFT code (145 atoms): 39 s on one H200.", "HSE06 saddle search and search for lower states, in the DFT code (145 atoms): 52 s on one H200.", "PBEsol relaxation and search for lower states of the perfect supercell, in the DFT code (144 atoms): 92 s on 8 vCPUs (AMD EPYC).", "PBEsol relaxation and search for lower states, in the DFT code (145 atoms): 123 s on 8 vCPUs (AMD EPYC).", "PBEsol saddle search and search for lower states, in the DFT code (145 atoms): 186 s on 8 vCPUs (AMD EPYC)."]}